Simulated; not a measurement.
{"material": "amorphous Ti₀.₈Si₀.₂O₂ on SiGe", "family": "amorphous insulators on silicon, germanium and other cubic channels", "design": {"channel": "SiGe", "host": "Ti", "guest": "Si", "share": 0.2, "nitrogen": 0}, "what": "one cell of amorphous Ti₀.₈Si₀.₂O₂", "formula": "Ti28O70Si7", "method": "Quenched from the melt with the learned potential PET-MAD, which also gave the vibrations, and relaxed with its cell in r²SCAN (our DFT code). The gap with vibrations is from one snapshot, so its difference from the gap at rest is noisy. A gap is at Γ. It passes over one filled level for every 20 anions, and up to as many empty ones that are spread over fewer than ten atoms. The number of empty levels that are passed over is 1 in r²SCAN, 1 in HSE06, and in dielectric-dependent PBE0 1 at rest and 0 in the snapshot. So those four gaps may not all end on the same level. With no empty level passed over in each, and the same filled ones, the gaps would be 3.63, 4.90, 5.91 and 5.56 eV. Our DFT code is version 0.2.0, and VASP is version 6.6.1, in our patched build r10. PET-MAD gives forces in two ways, as the gradient of its energy and by a quicker direct prediction, which needn't agree with it. This cell was quenched with the gradient, and the glasses in the method's own check against measurements with the direct forces. The optical permittivity is from r²SCAN in VASP.", "check_against_measurements": {"summary": "This method failed its check, against internal photoemission from one group on 12 channels and photoemission from seven groups on silicon. Between channels, a change in the insulator's conduction edge over the channel's valence edge was 0.68 eV off (root mean square), where 0.5 was allowed and predicting no change gives 0.70. A change of insulator was 0.69 eV off for electrons, against 0.64, and 0.87 for holes, against 0.92. Without silica, both were about twice as far off as predicting no change. Against internal photoemission, the conduction edges of insulators other than silica lay 0.5 eV too low on silicon, on average, and 0.5 eV too high on germanium. Barriers for holes were 0.7 eV too high on average, and Al₂O₃'s and HfO₂'s on silicon 0.9 to 2.3 eV too high. Nine of the alloy channels weren't compared, SiGe among them. The channel's gap, which the barrier for electrons subtracts, is unchecked, as are the density, the permittivity and the bonds.", "properties": {}}, "caveats": ["By our own rule, a cell is partly crystallised if its cations' strongest Bragg peak is over half a perfect crystal's. Glassy ones have 0.15 to 0.4 of it, and some lie between.", "The hybrid's gaps of these glasses can miss those of real films by about 2 eV either way. Silica's is 9.9 eV against a measured 8.9 (Afanas'ev and Stesmans, 2000)."], "quench_ps": 14.4, "partly_crystallised": false, "density_g_cm3": 2.764, "optical_permittivity_zz": 3.656, "gap_ev": {"r2scan": 3.736, "hse06": 4.959, "dielectric_dependent_pbe0": 5.965, "dielectric_dependent_pbe0_with_vibrations": 5.565}, "cations": {"Si": {"anions_around": 4.0, "median_bond_angstrom": 1.628}, "Ti": {"anions_around": 4.75, "median_bond_angstrom": 1.835}}, "largest_force_left_ev_angstrom": 0.049, "structure_from_learned_potential": {"lattice_angstrom": [[11.871, 0.0, 0.0], [0.0, 11.871, 0.0], [0.0, 0.0, 11.871]], "sites_fractional": [["O", 0.0707, 0.2512, 0.4994], ["Si", 0.1549, 0.1625, 0.5595], ["Ti", 0.3313, 0.9977, 0.444], ["O", 0.4828, 0.7984, 0.0786], ["Ti", 0.6817, 0.8534, 0.7618], ["Ti", 0.9377, 0.0575, 0.118], ["O", 0.9598, 0.9957, 0.9798], ["O", 0.5396, 0.3937, 0.8685], ["O", 0.4823, 0.7074, 0.2725], ["O", 0.8633, 0.2877, 0.3756], ["O", 0.2959, 0.3871, 0.0638], ["O", 0.7307, 0.9697, 0.8522], ["O", 0.9723, 0.2049, 0.103], ["Ti", 0.3077, 0.6719, 0.2694], ["O", 0.7375, 0.4651, 0.4569], ["Ti", 0.7586, 0.4661, 0.6217], ["Si", 0.7121, 0.708, 0.5192], ["Ti", 0.7138, 0.3844, 0.8957], ["Si", 0.5707, 0.7678, 0.1779], ["Ti", 0.1993, 0.5017, 0.0406], ["O", 0.4824, 0.8431, 0.4441], ["O", 0.4411, 0.602, 0.9579], ["O", 0.0605, 0.4447, 0.0518], ["O", 0.2557, 0.1263, 0.4773], ["O", 0.5854, 0.9869, 0.675], ["Ti", 0.6768, 0.0159, 0.1787], ["Ti", 0.8942, 0.6613, 0.8513], ["O", 0.6295, 0.375, 0.6338], ["O", 0.3712, 0.6336, 0.4289], ["Ti", 0.7632, 0.5674, 0.1002], ["O", 0.4706, 0.1925, 0.6979], ["O", 0.9299, 0.9548, 0.7152], ["O", 0.8788, 0.1322, 0.582], ["O", 0.1472, 0.9623, 0.8345], ["O", 0.0025, 0.5779, 0.7741], ["Ti", 0.2842, 0.9736, 0.894], ["O", 0.883, 0.3785, 0.608], ["Ti", 0.2973, 0.8336, 0.6731], ["Ti", 0.1496, 0.607, 0.7602], ["O", 0.3859, 0.7251, 0.6298], ["O", 0.3431, 0.3405, 0.8376], ["O", 0.2651, 0.8949, 0.5363], ["O", 0.661, 0.675, 0.1403], ["Ti", 0.9993, 0.9234, 0.8516], ["Ti", 0.5802, 0.9453, 0.5181], ["O", 0.5944, 0.6527, 0.4684], ["O", 0.5707, 0.7895, 0.8405], ["O", 0.227, 0.5467, 0.8889], ["O", 0.633, 0.8728, 0.2355], ["Ti", 0.225, 0.2421, 0.82], ["O", 0.4291, 0.5471, 0.7306], ["O", 0.7875, 0.7498, 0.7873], ["O", 0.5395, 0.2561, 0.4514], ["O", 0.3393, 0.8231, 0.8683], ["O", 0.9905, 0.7765, 0.8849], ["Ti", 0.5047, 0.3116, 0.5857], ["O", 0.7567, 0.4812, 0.7857], ["Ti", 0.5452, 0.2556, 0.2995], ["Ti", 0.8172, 0.9107, 0.3815], ["O", 0.4068, 0.4247, 0.5514], ["O", 0.3122, 0.0011, 0.2918], ["O", 0.5158, 0.074, 0.8636], ["Ti", 0.9917, 0.3141, 0.9977], ["O", 0.651, 0.2273, 0.8989], ["O", 0.0947, 0.2704, 0.8922], ["O", 0.8391, 0.9794, 0.2393], ["O", 0.647, 0.3577, 0.2605], ["O", 0.7742, 0.0894, 0.0682], ["O", 0.6996, 0.9891, 0.4359], ["O", 0.2032, 0.2199, 0.6731], ["Si", 0.3497, 0.2729, 0.1182], ["Ti", 0.4572, 0.7516, 0.9354], ["Ti", 0.7756, 0.4071, 0.3287], ["O", 0.8581, 0.3339, 0.9339], ["O", 0.5906, 1.0, 0.054], ["O", 0.4103, 0.2957, 0.2374], ["O", 0.6015, 0.122, 0.2538], ["O", 0.4685, 0.0456, 0.4998], ["O", 0.1736, 0.7507, 0.7212], ["O", 0.8306, 0.5069, 0.2217], ["O", 0.252, 0.1799, 0.1335], ["O", 0.6881, 0.4611, 0.0241], ["O", 0.6686, 0.816, 0.5963], ["Ti", 0.223, 0.0332, 0.1715], ["Si", 0.4855, 0.7111, 0.4146], ["Si", 0.9523, 0.0172, 0.5958], ["Ti", 0.3572, 0.565, 0.5917], ["O", 0.2351, 0.7847, 0.2868], ["O", 0.2684, 0.961, 0.0437], ["O", 0.2371, 0.5944, 0.1554], ["O", 0.9232, 0.9397, 0.4858], ["O", 0.3672, 0.9808, 0.7269], ["O", 0.0721, 0.0166, 0.1869], ["Ti", 0.9197, 0.2645, 0.5145], ["Si", 0.481, 0.0572, 0.7309], ["O", 0.7759, 0.6206, 0.5983], ["O", 0.4485, 0.237, 0.0287], ["Ti", 0.4127, 0.4855, 0.8611], ["O", 0.0844, 0.0503, 0.5934], ["Ti", 0.4835, 0.2409, 0.8822], ["Ti", 0.671, 0.072, 0.9463], ["O", 0.781, 0.763, 0.4137], ["O", 0.8585, 0.6182, 0.9919], ["O", 0.2151, 0.5414, 0.6351], ["O", 0.3056, 0.131, 0.8826]]}, "structure_after_r2scan": {"lattice_angstrom": [[11.533, -0.237, -0.191], [-0.237, 11.777, 0.391], [-0.191, 0.391, 11.772]], "sites_fractional": [["O", 0.0482, 0.2597, 0.4831], ["Si", 0.1489, 0.1833, 0.5447], ["Ti", 0.3267, 0.0262, 0.4379], ["O", 0.4838, 0.7925, 0.0838], ["Ti", 0.6913, 0.8646, 0.7731], ["Ti", 0.9475, 0.0167, 0.1098], ["O", 0.9414, 0.9271, 0.9872], ["O", 0.5334, 0.3943, 0.8761], ["O", 0.5049, 0.6984, 0.2811], ["O", 0.8223, 0.2991, 0.387], ["O", 0.2969, 0.3774, 0.0616], ["O", 0.7275, 0.9834, 0.8574], ["O", 0.9952, 0.1638, 0.0785], ["Ti", 0.3225, 0.6825, 0.2524], ["O", 0.7659, 0.5066, 0.4742], ["Ti", 0.7687, 0.4677, 0.6328], ["Si", 0.7149, 0.7119, 0.5461], ["Ti", 0.7062, 0.3822, 0.9129], ["Si", 0.5858, 0.7669, 0.1793], ["Ti", 0.1989, 0.4939, 0.0453], ["O", 0.5018, 0.8452, 0.4393], ["O", 0.4384, 0.5998, 0.9644], ["O", 0.0606, 0.4228, 0.0596], ["O", 0.2458, 0.1531, 0.4583], ["O", 0.5836, 0.9895, 0.6779], ["Ti", 0.6833, 0.0296, 0.1864], ["Ti", 0.8718, 0.6287, 0.8249], ["O", 0.6298, 0.3903, 0.6386], ["O", 0.3632, 0.6473, 0.4234], ["Ti", 0.7683, 0.5663, 0.0978], ["O", 0.4693, 0.1976, 0.694], ["O", 0.9302, 0.942, 0.7162], ["O", 0.8687, 0.1203, 0.5825], ["O", 0.1311, 0.9409, 0.8494], ["O", 0.9853, 0.5542, 0.7489], ["Ti", 0.2799, 0.9689, 0.8814], ["O", 0.8753, 0.3599, 0.6307], ["Ti", 0.2879, 0.8397, 0.6546], ["Ti", 0.1248, 0.623, 0.7702], ["O", 0.3825, 0.7345, 0.6223], ["O", 0.3342, 0.3451, 0.8307], ["O", 0.2578, 0.9054, 0.5123], ["O", 0.676, 0.6819, 0.1331], ["Ti", 0.9832, 0.8719, 0.8543], ["Ti", 0.5859, 0.9511, 0.5179], ["O", 0.5902, 0.6505, 0.5022], ["O", 0.5795, 0.7868, 0.8487], ["O", 0.2157, 0.5495, 0.8944], ["O", 0.6484, 0.8738, 0.2359], ["Ti", 0.2103, 0.2511, 0.7995], ["O", 0.4399, 0.5569, 0.7335], ["O", 0.8152, 0.7765, 0.8176], ["O", 0.5395, 0.2686, 0.4552], ["O", 0.3367, 0.8184, 0.8577], ["O", 0.0218, 0.7198, 0.8625], ["Ti", 0.4981, 0.3252, 0.5834], ["O", 0.7632, 0.489, 0.803], ["Ti", 0.5554, 0.2711, 0.3021], ["Ti", 0.8233, 0.9075, 0.3868], ["O", 0.3968, 0.4343, 0.5536], ["O", 0.3358, 0.0116, 0.2894], ["O", 0.5001, 0.0651, 0.8631], ["Ti", 0.994, 0.2956, 0.993], ["O", 0.6394, 0.2269, 0.898], ["O", 0.0778, 0.2766, 0.868], ["O", 0.8535, 0.9743, 0.2425], ["O", 0.6289, 0.4093, 0.2795], ["O", 0.7804, 0.0805, 0.065], ["O", 0.7075, 0.9932, 0.4282], ["O", 0.2057, 0.2531, 0.6472], ["Si", 0.3437, 0.2554, 0.1159], ["Ti", 0.4554, 0.7514, 0.9373], ["Ti", 0.771, 0.4394, 0.3432], ["O", 0.8473, 0.3195, 0.9514], ["O", 0.5775, 0.0184, 0.0711], ["O", 0.4121, 0.2762, 0.2351], ["O", 0.6333, 0.1539, 0.253], ["O", 0.4733, 0.0531, 0.497], ["O", 0.1565, 0.7623, 0.6924], ["O", 0.8463, 0.5182, 0.2261], ["O", 0.2443, 0.1565, 0.1263], ["O", 0.6832, 0.4485, 0.043], ["O", 0.6785, 0.8262, 0.6096], ["Ti", 0.2395, 0.9995, 0.1644], ["Si", 0.492, 0.7116, 0.4216], ["Si", 0.9568, 0.015, 0.5997], ["Ti", 0.348, 0.575, 0.5998], ["O", 0.2662, 0.8081, 0.2294], ["O", 0.2967, 0.9562, 0.032], ["O", 0.2447, 0.587, 0.1597], ["O", 0.9377, 0.9414, 0.4874], ["O", 0.3542, 0.9871, 0.7117], ["O", 0.0851, 0.9731, 0.178], ["Ti", 0.8981, 0.263, 0.521], ["Si", 0.4772, 0.0588, 0.725], ["O", 0.7834, 0.6346, 0.6423], ["O", 0.4394, 0.2226, 0.025], ["Ti", 0.4088, 0.4891, 0.8637], ["O", 0.0891, 0.0668, 0.6033], ["Ti", 0.4654, 0.2363, 0.8777], ["Ti", 0.6625, 0.0754, 0.9515], ["O", 0.783, 0.7589, 0.4327], ["O", 0.8597, 0.6004, 0.9786], ["O", 0.2108, 0.5508, 0.6564], ["O", 0.2902, 0.1337, 0.8601]]}, "run_times": ["r²SCAN and HSE06 on the channel's crystal in our DFT code (8 atoms): 40 s on 16 vCPUs (AMD EPYC).", "melt and quench of the insulator on the channel with PET-MAD, 10 runs (224 atoms): 943 to 1,345 s each on 16 vCPUs (AMD EPYC).", "r²SCAN relaxation of the stack in our DFT code, 10 runs (224 atoms): 167 to 336 s each on 16 vCPUs (AMD EPYC).", "melt, quench and vibrations of the glass with PET-MAD, on its energy's gradient, 6 runs (105 atoms): 3,309 to 5,382 s each on 4 vCPUs (AMD EPYC, Intel Xeon).", "r²SCAN relaxation of the glass in our DFT code, 6 runs (105 atoms): 160 to 700 s each on 16 vCPUs (AMD EPYC).", "levels of the glass in our DFT code, once with HSE06 and twice with dielectric-dependent PBE0, 6 runs (105 atoms): 289 to 649 s each on 16 vCPUs (AMD EPYC, Intel Xeon)."]}